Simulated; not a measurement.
{"formula": "Fr2AgCoF6", "space_group": "Immm", "property": "orbital make-up of the electronic states", "method": {"name": "r²SCAN+U (U = 2.3 eV on Co), with Löwdin's projections of the states", "program": "our DFT code", "known_error": "In our tests on eleven compounds of Cr to Ni, VASP's U, which acts on other orbitals than our DFT code's, gave the d states 1 to 9 points more of the valence edge, in one made the lowest empty state another band's, and moved the d states' centre up by up to 0.4 eV and the anion's p down by up to 0.6 in the five where those were compared, while another choice of orbitals often changes a share by 10 to 60% of itself."}, "notes": ["Our DFT code projects the states on free atoms' orbitals, made orthogonal by Löwdin's method, and our own script averages over energy, so counts and shares are approximate.", "A shell's centre is the mean energy of the middle 80% of its filled states, over all its element's atoms, and its marks are the means around their 10% and 90% points. Its count includes its share of the bonds, so a formally empty shell has one too.", "What a shell has below the lowest energy that is counted, as in the 2s bands of N, O and F, is left out, so its count can be short.", "Energies are from the valence-band top, and states are counted down to −12 eV. A shell may have gaps between its marks, so its centre is a mean and needn't be a level. Weight in a distant band can pull a mark far out, and the centre too.", "The U lowers the filled states of the shell that it acts on and raises the empty ones, so these figures depend on its size.", "The shares of the highest filled and the lowest empty state are means over any states that are degenerate with them. Those within 0.3 eV can differ, since a flatter band nearby can outweigh that state.", "The rest of the states lies in shells that aren't named, such as most elements' outer s, or in no orbital, as between the atoms. Most metals' empty p shells aren't projected on, so their neighbours' counts and shares take in part of that weight.", "The values leave out spin–orbit coupling.", "The remaining notes are on the crystal's structure and ground state.", "Nearly all the compounds of Fr from which the hull is built are copies of like elements' compounds, so a missing competing phase is likelier than usual.", "In our tests on five chlorides and bromides, the gap in r²SCAN with a U was up to 1.5 eV too narrow. We have tested no fluoride, whose gap may be several eV too narrow.", "r²SCAN+U can choose the wrong magnetic order, or give one to a crystal that really has none.", "With a U, an order of the d orbitals can distort a crystal far more than it really does."], "caution": "The crystal's structure or ground state is in some doubt; see the notes after the results.", "structure": {"cell": {"a": 6.341, "b": 6.371, "c": 8.741}, "sites": [["Fr", "4i", 0, 0, 0.2516], ["Ag", "2b", 0, 0.5, 0.5], ["Co", "2d", 0.5, 0, 0.5], ["F", "4j", 0.5, 0, 0.2731], ["F", "8n", 0.2113, 0.2832, 0]], "relaxed_in": "r²SCAN+U (U = 2.3 eV on Co)", "starting_structure": "a guess, made by putting other elements into another crystal's structure, with its cell estimated from like compounds, by learned potentials and a fit to DFT's volumes"}, "values": {"filled_shells": {"Ag 4d": {"electrons_per_atom": 9.9, "centre_eV": -0.96, "lower_mark_eV": -2.6, "upper_mark_eV": -0.3}, "Co 3d": {"electrons_per_atom": 6.6, "centre_eV": -5.25, "lower_mark_eV": -7.2, "upper_mark_eV": -1.5}, "F 2p": {"electrons_per_atom": 5.7, "centre_eV": -2.98, "lower_mark_eV": -5.1, "upper_mark_eV": -1.7}}, "shares_within_0.3_eV_of_the_valence_band_top_percent": {"Ag 4d": 69, "F 2p": 24, "Co 3d": 4, "the rest": 2}, "shares_within_0.3_eV_of_the_conduction_band_bottom_percent": {"Co 3d": 81, "F 2p": 16, "Ag 4d": 1, "the rest": 2}, "shares_of_the_highest_filled_state_percent": {"Ag 4d": 65, "F 2p": 29, "Co 3d": 4, "the rest": 3}, "shares_of_the_lowest_empty_state_percent": {"Co 3d": 83, "F 2p": 15, "the rest": 1}}, "ground_state": {"method": "r²SCAN+U", "program": "our DFT code", "energy_above_hull_meV_per_atom": 0, "magnetic_order": "antiferromagnetic"}, "notes_on_the_results": {"notes": ["The remaining notes are on the crystal's structure and ground state.", "The crystal's structure is within 0.1 Å of space group I4/mmm.", "The crystal's relaxation began in space group Fm-3m with 10 atoms in the primitive cell, and didn't keep that symmetry.", "The electrons with a U may settle in several states, and this is the lowest that a search found in this cell."]}, "run_times": {"this_property": ["Our DFT code, r²SCAN+U single point with density of states (20 atoms, 48 k-points, 567-point k-mesh for the density of states, spin-polarised): 30 s on 16 vCPUs (AMD EPYC)."]}}